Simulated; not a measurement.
{"material": "amorphous SiO₂/largely crystalline HfO₂ with an oxide layer of 75% Ac and 25% Y", "family": "dipole layers between amorphous silica and largely crystalline hafnia", "design": {"dopant": "Y", "codopant": "Ac", "share": 75}, "added_cations_1e14_per_cm2": {"Ac": 5.44, "Y": 1.81}, "method": "Learned potentials made this structure. NEP89 quenched the two films, and PET-MAD relaxed them, and then, with every mass set to 25 u, melted the middle of the stack at 5000 K, held it at 3200 K for 4.5 ps, cooled it to 1400 K in 9 ps and then to 100 K, and relaxed it. r²SCAN at 500 eV (PAW, Γ point, dipole correction) then relaxed it for up to 12 steps, towards 0.12 eV/Å. Atoms tagged 0 stayed where the potentials put them, and those tagged 2 moved as one body. The undoped stacks' and crystalline oxides' values were calculated beforehand in the DFT code, with the same PAW files. A threshold shift is the vacuum step of a blank, which is the same stack with a layer of HfO₂, less this stack's.", "check_against_measurements": "This method missed its check: for six elements, differences between mean shifts were 0.32 V off, where 0.25 was allowed and predicting no change gives 0.44. That supports a large change's direction, and not its size. The other quantities are unchecked. No measured shift was compared for Ac. Measured with Y alone, in other stacks: −0.14 V for 0.1 nm of its oxide, and −0.22 V for 0.7 nm (Zheng et al., IEEE Transactions on Electron Devices, 2022).", "limits": "There is no silicon channel, gate metal or fixed charge, and the layer was put at the interface by hand. The potentials have no explicit long-range electrostatics. PET-MAD's energies favour large dipoles more than r²SCAN's do, so it probably exaggerates differences between layers. The slab's free faces can set its gap. The melt's height is fixed by an assumed volume for each oxide, which the added thickness mostly repeats.", "note": "This is one small glass. Its step scatters from glass to glass by 0.6 to 1.2 V, depending on the layer, so only the mean of many is a prediction. A state's shares are as the DFT code divides it among the atoms, and another division would give other shares.", "zero_of_the_shifts": "The blank only adds HfO₂ to HfO₂, which should shift nothing, yet its vacuum step lies 0.26 ± 0.05 V from that of the stack with no layer, for an unknown cause. So the zero of these shifts is unsure by about that much, and those from the blank were mostly more negative than the measured ones.", "threshold_shift_of_all_cells_V": {"mean": -0.555, "standard_error": 0.07, "cells": 128, "mean_from_the_stack_with_no_layer": -0.291}, "r2SCAN": {"vacuum_step_hafnia_less_silica_eV": -1.748, "slab_gap_eV": 3.777, "highest_filled_state_shares": {"Si": 0.0, "O": 0.88, "Hf": 0.01, "Ac": 0.1, "Y": 0.0}, "lowest_empty_state_shares": {"Si": 0.0, "O": 0.4, "Hf": 0.6, "Ac": 0.0, "Y": 0.0}, "threshold_shift_V": 0.221, "largest_force_left_eV_per_angstrom": 0.868, "dopants": {"Ac": {"effective_coordination_number": 5.17, "oxygen_bond_angstrom": 2.522, "share_of_its_oxygens_on_Si": 0.45, "share_of_its_oxygens_on_Hf": 0.41}, "Y": {"effective_coordination_number": 5.08, "oxygen_bond_angstrom": 2.228, "share_of_its_oxygens_on_Si": 0.55, "share_of_its_oxygens_on_Hf": 0.36}}, "Si_O_Si_bridges": 42, "oxygens_on_one_Si": 12, "O_O_bonds": 0}, "structure_from_the_learned_potentials": {"cell_angstrom": [10.5, 10.5, 30.0], "elements": "Si Si O O Si O Si O Si Si O O O O O O Si O O Si O O Si O O O O O Si O O O O Si O O Si Si O O Si O Si Si O O Si Si O O O O O O Si O O O O O O O Si O O Si O Si Si O O Si O O O Hf Hf O Hf Hf O Hf Hf O O O O O O Hf O O O O O O O O O Hf Hf O O O Hf Hf O O O Hf O O O O Hf O Hf O O Hf Hf O Hf Hf Hf Hf O O O O O Hf O Hf O O O O O Hf O O O Hf Ac Ac O O O O O O Ac Ac Ac O Y O O O Ac O Y O", "tags": "10101111000111100010000110110000000110011110001110101001110001100001000111221222111212212211122122212112111212222121112212112121112222112121112211111111111111111111", "positions_angstrom": [[9.99, 3.482, 11.871], [3.743, 7.962, 6.347], [0.047, 7.346, 12.898], [6.683, 7.696, 8.242], [9.431, 6.514, 12.066], [1.266, 7.87, 9.717], [1.319, 9.012, 15.916], [2.671, 5.585, 9.321], [7.82, 4.75, 7.4], [2.595, 2.684, 7.676], [5.491, 1.182, 6.513], [2.86, 1.731, 13.1], [5.4, 5.523, 12.806], [4.498, 10.264, 12.797], [5.886, 9.828, 10.596], [7.615, 5.301, 8.918], [2.109, 6.927, 8.656], [10.08, 1.79, 8.512], [6.258, 6.733, 10.66], [6.416, 6.373, 9.126], [4.412, 10.348, 8.475], [3.906, 3.559, 7.995], [4.159, 0.345, 6.939], [7.217, 10.272, 12.858], [1.91, 3.493, 15.057], [9.396, 4.462, 7.236], [5.474, 2.166, 13.3], [4.371, 1.395, 10.839], [6.806, 7.455, 6.63], [1.114, 6.364, 7.524], [6.284, 1.548, 9.01], [2.072, 2.208, 9.112], [2.573, 7.153, 5.495], [4.028, 4.717, 9.116], [5.128, 5.672, 8.463], [0.211, 3.528, 10.421], [10.072, 8.124, 9.794], [6.64, 1.864, 7.444], [7.368, 5.939, 6.374], [3.218, 6.691, 11.861], [2.1, 3.117, 13.496], [9.76, 4.979, 12.458], [5.917, 9.608, 12.212], [9.496, 8.738, 6.702], [3.752, 9.564, 6.047], [1.523, 3.654, 7.003], [4.346, 1.41, 12.485], [0.596, 2.052, 9.778], [4.368, 4.402, 10.677], [0.493, 5.216, 5.307], [7.926, 6.696, 12.696], [6.892, 3.44, 7.167], [8.724, 2.527, 11.901], [9.544, 8.254, 8.263], [1.056, 6.641, 5.932], [9.497, 6.736, 10.466], [9.813, 9.242, 10.889], [0.562, 0.997, 10.972], [3.296, 7.754, 7.911], [2.926, 1.389, 6.786], [8.011, 1.134, 7.047], [2.972, 4.353, 12.918], [3.963, 5.272, 12.014], [10.473, 7.84, 5.75], [5.292, 7.533, 6.014], [9.605, 1.288, 7.018], [10.063, 10.273, 6.637], [5.221, 0.544, 9.722], [0.107, 3.94, 6.299], [7.954, 8.522, 6.16], [10.096, 2.412, 5.91], [6.372, 6.703, 12.259], [2.256, 2.361, 17.437], [8.565, 9.193, 20.868], [1.95, 3.972, 22.876], [8.67, 0.471, 24.258], [7.206, 9.254, 19.376], [4.669, 7.476, 22.683], [3.423, 0.473, 24.268], [6.084, 2.222, 23.157], [4.926, 9.35, 16.386], [4.302, 7.75, 17.259], [1.857, 9.177, 19.398], [9.921, 3.975, 22.672], [0.57, 3.902, 18.979], [9.92, 0.474, 22.676], [4.719, 2.226, 24.634], [5.876, 9.227, 21.022], [4.669, 0.476, 22.68], [0.837, 5.723, 23.158], [9.383, 4.928, 16.367], [9.098, 1.139, 14.525], [5.854, 0.42, 18.973], [9.918, 7.474, 22.673], [1.95, 7.475, 22.878], [0.567, 2.189, 21.036], [9.968, 2.225, 24.632], [7.528, 9.224, 24.682], [7.527, 5.719, 24.687], [4.611, 7.598, 20.601], [6.084, 9.223, 23.16], [1.312, 0.137, 15.789], [0.66, 0.473, 19.077], [2.277, 2.223, 24.693], [9.631, 7.406, 20.453], [9.719, 0.462, 20.512], [3.425, 2.23, 20.686], [2.278, 9.224, 24.692], [5.471, 5.761, 20.951], [3.422, 7.473, 24.27], [7.199, 0.473, 22.866], [4.669, 3.98, 22.682], [1.949, 0.473, 22.88], [7.857, 2.398, 17.096], [0.837, 2.222, 23.161], [5.922, 2.159, 20.977], [7.136, 2.018, 18.882], [5.593, 7.956, 18.815], [9.969, 9.219, 24.632], [8.673, 7.469, 24.259], [9.858, 3.998, 20.609], [7.526, 2.22, 24.681], [4.519, 0.483, 20.549], [1.687, 5.722, 18.941], [0.836, 9.222, 23.161], [1.906, 2.186, 19.365], [7.2, 3.973, 22.867], [2.133, 5.818, 17.027], [5.999, 3.773, 18.836], [8.312, 7.702, 18.798], [7.196, 7.471, 22.874], [3.422, 3.973, 24.269], [9.968, 5.72, 24.629], [8.672, 3.97, 24.257], [0.649, 5.726, 20.983], [3.322, 9.224, 20.822], [4.719, 5.724, 24.644], [4.858, 1.942, 16.22], [2.276, 5.724, 24.689], [4.791, 3.867, 20.497], [0.571, 7.5, 19.05], [8.688, 5.523, 20.087], [4.721, 9.225, 24.638], [6.082, 5.72, 23.165], [2.064, 8.598, 12.281], [0.468, 6.081, 15.126], [0.558, 9.237, 20.984], [3.217, 4.387, 19.299], [8.413, 0.282, 18.881], [5.277, 6.14, 16.681], [10.493, 8.156, 16.137], [3.144, 0.362, 18.974], [7.634, 5.6, 17.756], [3.906, 4.03, 16.579], [10.272, 2.213, 16.154], [2.358, 8.846, 17.274], [9.28, 0.522, 12.26], [8.637, 2.414, 20.208], [3.158, 7.234, 19.22], [2.124, 8.317, 14.662], [6.716, 1.046, 14.998], [5.736, 8.101, 12.744], [3.39, 0.49, 16.753], [0.567, 2.942, 13.018]]}, "structure_after_r2SCAN": {"cell_angstrom": [10.5, 10.5, 30.0], "elements": "Si Si O O Si O Si O Si Si O O O O O O Si O O Si O O Si O O O O O Si O O O O Si O O Si Si O O Si O Si Si O O Si Si O O O O O O Si O O O O O O O Si O O Si O Si Si O O Si O O O Hf Hf O Hf Hf O Hf Hf O O O O O O Hf O O O O O O O O O Hf Hf O O O Hf Hf O O O Hf O O O O Hf O Hf O O Hf Hf O Hf Hf Hf Hf O O O O O Hf O Hf O O O O O Hf O O O Hf Ac Ac O O O O O O Ac Ac Ac O Y O O O Ac O Y O", "tags": "10101111000111100010000110110000000110011110001110101001110001100001000111221222111212212211122122212112111212222121112212112121112222112121112211111111111111111111", "positions_angstrom": [[9.811, 3.447, 11.861], [3.743, 7.962, 6.347], [0.099, 7.106, 12.833], [6.683, 7.696, 8.242], [9.346, 6.48, 12.027], [1.272, 7.821, 9.725], [1.922, 8.217, 15.724], [2.659, 5.558, 9.286], [7.82, 4.75, 7.4], [2.595, 2.684, 7.676], [5.491, 1.182, 6.513], [2.693, 1.664, 12.649], [5.446, 5.534, 12.795], [4.538, 10.364, 12.836], [5.861, 9.809, 10.604], [7.615, 5.301, 8.918], [2.109, 6.927, 8.656], [10.08, 1.79, 8.512], [6.225, 6.763, 10.642], [6.416, 6.373, 9.126], [4.412, 10.348, 8.475], [3.906, 3.559, 7.995], [4.159, 0.345, 6.939], [7.26, 10.312, 12.79], [2.054, 2.973, 14.896], [9.396, 4.462, 7.236], [5.124, 2.406, 13.386], [4.477, 1.447, 10.804], [6.806, 7.455, 6.63], [1.114, 6.364, 7.524], [6.284, 1.548, 9.01], [2.072, 2.208, 9.112], [2.573, 7.153, 5.495], [4.028, 4.717, 9.116], [5.128, 5.672, 8.463], [0.0, 3.473, 10.39], [10.094, 7.991, 9.759], [6.64, 1.864, 7.444], [7.368, 5.939, 6.374], [3.308, 6.62, 11.697], [2.097, 3.012, 13.279], [9.306, 4.895, 12.369], [5.91, 9.66, 12.236], [9.496, 8.738, 6.702], [3.752, 9.564, 6.047], [1.523, 3.654, 7.003], [4.286, 1.452, 12.424], [0.582, 2.071, 9.756], [4.379, 4.339, 10.664], [0.493, 5.216, 5.307], [7.891, 6.919, 12.651], [6.892, 3.44, 7.167], [8.666, 2.359, 12.134], [9.544, 8.254, 8.263], [1.056, 6.641, 5.932], [9.466, 6.64, 10.411], [9.829, 9.098, 10.845], [0.595, 0.986, 10.908], [3.296, 7.754, 7.911], [2.926, 1.389, 6.786], [8.011, 1.134, 7.047], [3.014, 4.342, 12.959], [4.019, 5.228, 11.999], [10.473, 7.84, 5.75], [5.292, 7.533, 6.014], [9.605, 1.288, 7.018], [10.063, 10.273, 6.637], [5.248, 0.531, 9.71], [0.107, 3.94, 6.299], [7.954, 8.522, 6.16], [10.096, 2.412, 5.91], [6.339, 6.78, 12.242], [2.981, 1.41, 17.055], [9.155, 8.25, 20.477], [2.567, 2.98, 22.494], [9.287, -0.522, 23.876], [7.8, 8.263, 18.966], [5.285, 6.484, 22.301], [4.04, -0.519, 23.886], [6.701, 1.23, 22.776], [5.296, 8.095, 16.07], [4.713, 6.523, 16.936], [2.459, 8.252, 19.074], [10.538, 2.983, 22.29], [1.125, 2.931, 18.53], [10.537, -0.518, 22.294], [5.336, 1.234, 24.252], [6.512, 8.231, 20.64], [5.286, -0.516, 22.298], [1.454, 4.731, 22.776], [9.633, 4.116, 15.918], [9.784, 0.586, 14.19], [6.414, -0.599, 18.573], [10.535, 6.482, 22.291], [2.566, 6.483, 22.496], [1.205, 1.247, 20.658], [10.584, 1.233, 24.25], [8.144, 8.232, 24.3], [8.144, 4.726, 24.305], [5.246, 6.597, 20.215], [6.701, 8.231, 22.778], [2.182, -0.705, 15.364], [1.248, -0.441, 18.693], [2.894, 1.231, 24.311], [10.23, 6.456, 20.074], [10.31, -0.476, 20.1], [4.059, 1.235, 20.395], [2.895, 8.231, 24.31], [6.092, 4.761, 20.608], [4.039, 6.481, 23.888], [7.816, -0.52, 22.484], [5.286, 2.988, 22.3], [2.566, -0.519, 22.498], [8.544, 1.678, 16.846], [1.453, 1.23, 22.779], [6.554, 1.144, 20.604], [7.699, 1.041, 18.509], [6.204, 6.859, 18.436], [10.585, 8.227, 24.25], [9.29, 6.477, 23.877], [10.485, 3.027, 20.215], [8.143, 1.228, 24.299], [5.138, -0.51, 20.181], [2.295, 4.754, 18.599], [1.452, 8.23, 22.779], [2.596, 1.272, 18.993], [7.816, 2.981, 22.486], [2.89, 5.068, 16.729], [6.579, 2.773, 18.544], [8.958, 6.737, 18.46], [7.813, 6.479, 22.492], [4.039, 2.98, 23.887], [10.585, 4.728, 24.247], [9.289, 2.978, 23.875], [1.304, 4.691, 20.618], [3.961, 8.246, 20.453], [5.336, 4.732, 24.262], [5.698, 1.074, 16.056], [2.893, 4.731, 24.307], [5.378, 2.88, 20.133], [1.187, 6.509, 18.73], [9.301, 4.575, 19.836], [5.338, 8.233, 24.256], [6.699, 4.728, 22.783], [2.168, 8.434, 12.454], [0.652, 5.5, 14.861], [1.142, 8.287, 20.628], [3.73, 3.354, 19.039], [8.976, -0.676, 18.506], [5.82, 4.998, 16.325], [10.957, 7.629, 15.986], [3.736, -0.543, 18.672], [8.0, 4.648, 17.543], [4.352, 3.081, 15.865], [11.019, 1.378, 16.092], [2.885, 7.99, 17.081], [9.439, 0.268, 12.071], [9.241, 1.445, 19.825], [3.734, 6.205, 18.963], [2.623, 7.284, 14.54], [7.525, 1.639, 14.472], [5.643, 8.155, 12.717], [4.305, -0.538, 16.46], [0.556, 3.241, 12.92]]}, "run_times": ["melt and quench of 2 cells with the learned potential PET-MAD, 64 runs (164 atoms): 2,298 to 8,428 s each on 4 vCPUs (AMD EPYC, Intel Xeon).", "r²SCAN relaxation, 128 runs (164 atoms): 363 to 3,059 s each on 16 vCPUs (AMD EPYC, Intel Xeon).", "HSE06 single point, 4 runs (164 atoms): 1,008 to 1,417 s each on 16 vCPUs (AMD EPYC, Intel Xeon)."]}